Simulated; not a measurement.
{"formula": "Mg2NbIr3", "space_group": "Cmmm", "property": "orbital make-up of the electronic states", "method": {"name": "r²SCAN, with Löwdin's projections of the states", "program": "our DFT code", "known_error": "In our tests on 61 crystals, our DFT code and VASP agreed within 0.05 eV on a centre and 1 point on a share nine times in ten, but another choice of orbitals often changes a share by 10 to 60% of itself, and typically moves a centre by 0.1 eV, or by 0.3 for an early metal's d and 0.7 for a metal's p."}, "notes": ["Our DFT code projects the states on free atoms' orbitals, made orthogonal by Löwdin's method, and our own script averages over energy, so counts and shares are approximate.", "A shell's centre is the mean energy of the middle 80% of its filled states, over all its element's atoms, and its marks are the means around their 10% and 90% points. Its count includes its share of the bonds, so a formally empty shell has one too.", "Energies are from the Fermi level, and states are counted down to −12 eV, or −17 for Nb 4d. A shell may have gaps between its marks, so its centre is a mean and needn't be a level. Weight in a distant band can pull a mark far out, and the centre too.", "Densities of states are of both spins, and are converged to about 5%, except beside narrow peaks and in dips. Those at the Fermi level are averaged over about 0.1 eV, so beside a steep edge they take in its tail.", "The rest of the states lies in shells that aren't named, such as most elements' outer s, or in no orbital, as between the atoms. Most metals' empty p shells aren't projected on, so their neighbours' counts and shares take in part of that weight.", "These states are calculated without spin–orbit coupling, which would split Ir 5d."], "structure": {"cell": {"a": 4.438, "b": 13.311, "c": 6.204}, "sites": [["Mg", "2a", 0, 0, 0], ["Mg", "2d", 0, 0, 0.5], ["Mg", "4i", 0, 0.3329, 0], ["Nb", "4j", 0, 0.3395, 0.5], ["Ir", "4l", 0, 0.5, 0.2504], ["Ir", "8n", 0, 0.1695, 0.2575]], "relaxed_in": "r²SCAN", "starting_structure": "a calculated one from the Alexandria database"}, "values": {"filled_shells": {"Nb 4d": {"electrons_per_atom": 4.1, "centre_eV": -4.23, "lower_mark_eV": -6.0, "upper_mark_eV": -1.6}, "Ir 5d": {"electrons_per_atom": 8.2, "centre_eV": -3.43, "lower_mark_eV": -5.4, "upper_mark_eV": -1.8}}, "states_at_the_fermi_level_per_eV_per_atom": 0.19, "mean_states_per_eV_per_atom_in_ranges_from_the_fermi_level": {"−1.5 to 0 eV": 0.27, "−0.3 to 0 eV": 0.12, "0 to 0.3 eV": 0.35, "0 to 1.5 eV": 0.75}, "shares_at_the_fermi_level_percent": {"Ir 5d": 73, "Nb 4d": 15, "the rest": 12}, "states_at_the_fermi_level_per_eV_per_atom_of_its_element": {"Nb 4d": 0.17, "Ir 5d": 0.28}}, "ground_state": {"method": "r²SCAN", "program": "our DFT code", "energy_above_hull_meV_per_atom": 0, "magnetic_order": "none"}, "notes_on_the_results": {"notes": ["Within 1.5 eV of the Fermi level the density of states, per eV and atom and averaged over about 0.1 eV, is highest (1.08) at +0.90 eV. Within 1.5 eV of the Fermi level it is lowest (0.11) at −0.15 eV."]}, "run_times": {"this_property": ["Our DFT code, r²SCAN single point with density of states (12 atoms, 486 k-points, 2,816-point k-mesh for the density of states): 53 s on 16 vCPUs (AMD EPYC)."]}}